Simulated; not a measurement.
{"formula": "CsLaZnTe3", "space_group": "Cmcm", "property": "lattice thermal conductivity", "of": {"temperature_K": 600}, "method": {"name": "the phonons' Boltzmann equation with three-phonon, four-phonon and isotope scattering, and wave-like tunnelling between branches, on forces from r²SCAN+rVV10", "program": "The DFT code, phono3py 4.13 and FourPhonon 1.3, with our own scripts for the force constants", "known_error": "In our tests near 300 K, some in PBEsol, crystals that were too anharmonic for this method or had imaginary modes came out at 0.3 to 4 times the measured value."}, "notes": ["An element's sites are numbered in the order in which the structure lists them.", "Wavevectors q are in the reciprocal axes of the conventional cell. After ≡ comes the shortest equivalent one.", "The values leave out spin–orbit coupling.", "The remaining notes are on the crystal's structure and ground state.", "The gap in r²SCAN+rVV10 is typically 20 to 30% too narrow, by our tests.", "With spin–orbit coupling a gap in r²SCAN+rVV10 is usually too narrow, so it needn't be nearer the real one than the gap without."], "caution": "Some of these results are doubtful; see the notes after them.", "structure": {"cell": {"a": 4.548, "b": 16.606, "c": 12.138}, "sites": [["Cs", "4c", 0, 0.2582, 0.25], ["La", "4a", 0, 0, 0], ["Zn", "4c", 0, 0.5414, 0.25], ["Te", "4c", 0, 0.9426, 0.25], ["Te", "8f", 0, 0.3723, 0.5671]], "relaxed_in": "r²SCAN+rVV10", "starting_structure": "a measured one from the Crystallography Open Database"}, "values": {"conductivity_W_per_m_K": null}, "ground_state": {"method": "r²SCAN+rVV10", "program": "dft", "energy_above_hull_meV_per_atom": 0, "magnetic_order": "none"}, "notes_on_the_results": {"notes": ["The conductivity isn't settled, since in displacements as large as thermal motion's at 600 K the cubic forces are 31.4% of the harmonic ones, and we trust force constants of the lattice at rest only up to 30%. Its phonons' widths are on average 7.6% of their frequencies. The fitted force constants give no imaginary phonon.", "The solution itself came to 0.46 W/(m K), as a mean over directions. That and the figures below may be far off, and count as no values. In our tests, crystals that were too anharmonic mostly came out at 0.4 to 0.9 times their measured conductivities, but CuI at 4 times. The force constants were fitted to the forces in 118 randomly displaced supercells, with Born charges found by perturbation theory with r²SCAN.", "By direction, the solution came to 0.70 W/(m K) along a, 0.23 along b and 0.44 along c.", "The heat capacity is 1.08 MJ/(m³ K). In displacements as large as classical thermal motion's, the cubic forces are 31% of the harmonic ones. The strongest bonds set that figure, which says little of a loosely held atom. Over all the modes, most of which carry little heat, the phonons' widths are on average 7.6% of their frequencies, and would be 5.0% without four-phonon scattering. Four-phonon collisions make 23% of the scattering of those that carry the heat.", "Half of the heat is carried by phonons below 30 cm⁻¹, and nine tenths below 88, in a spectrum that reaches 193. Half is carried by free paths of over 5.1 nm, in modes that hold 2.7% of the heat capacity. Half is carried by phonons that are faster than 1.3 km/s, and half by those that live longer than 4.0 ps. These medians follow whichever modes still carry the heat, so more scattering can raise them. Those figures are of the mean over directions. In the worst one, half of the heat is carried by modes that hold 0.44% of the heat capacity, and the carriers' velocities have a median component that way of 0.82 km/s, and their lifetimes a median of 5.8 ps. In the best, those are 1.8%, 1.2 km/s and 4.0 ps.", "By frequency, in steps of 20 cm⁻¹ from zero, the shares of the heat are 26, 39, 15, 8, 3, 2 and 3%, with 4% above 140. By branch, counted from the lowest at each wavevector, the first 6 carry 18, 17, 18, 9, 7 and 2%, and the other 30 together 29%.", "These are the 8 modes with the largest shares of the heat on this mesh of 750 wavevectors, each with its number of equivalent wavevectors, its frequency, speed and lifetime, and their joint share: branch 3 at q = (1/15, 0, 0), ×2, 15 cm⁻¹, 2.9 km/s, 28 ps, 3.2%; branch 3 at q = (0, 1/5, 0), ×2, 9 cm⁻¹, 2.1 km/s, 34 ps, 1.6%; branch 1 at q = (1/15, 0, 0), ×2, 8 cm⁻¹, 1.7 km/s, 33 ps, 1.3%; branch 2 at q = (1/15, 1/5, 0), ×4, 9 cm⁻¹, 1.4 km/s, 30 ps, 1.3%; branch 3 at q = (1/15, 1/5, 0), ×4, 18 cm⁻¹, 2.8 km/s, 7.3 ps, 1.3%; branch 2 at q = (0, 0, 1/5), ×2, 9 cm⁻¹, 1.7 km/s, 25 ps, 1.1%; branch 1 at q = (1/15, 1/5, 0), ×4, 9 cm⁻¹, 1.6 km/s, 19 ps, 1.1%; branch 2 at q = (1/15, 0, 1/5), ×4, 14 cm⁻¹, 1.7 km/s, 13 ps, 0.9%. The modes nearest Γ also stand for the longer waves that the mesh misses, so their shares, and those of the lowest frequencies, depend on the mesh. The four-phonon rates are sampled at random, so the lifetime and share of a mode that is scattered mostly that way can be far off.", "It would be 25% higher without four-phonon scattering, the same with one isotope of each element, and 2% lower by relaxation times, which treat every collision as resisting the flow. Tunnelling between modes gives 26% of it, or 0.12 W/(m K), which is left out of the shares of the heat above. Our own correction for the longest sound waves, which phono3py's mesh samples poorly, gives 5% of the conductivity. In grains of 100 nm, whose walls scatter every phonon, it is 0.42 W/(m K), or 91% as much. That includes 0.12 W/(m K) of tunnelling, which was calculated again with the walls' scattering added to the modes' widths. Of the heat in those grains, tunnelling aside, half is carried below 32 cm⁻¹ and nine tenths below 98, and the lowest three branches carry 50%. With tunnelling, the conductivity within such a grain is 0.64 W/(m K) along a, 0.21 along b and 0.42 along c. Tunnelling isn't calculated again for the mean values without four-phonon scattering and with one isotope of each element, but is held at 0.12 W/(m K).", "By the fitted force constants, the lowest optical mode at Γ is 22 cm⁻¹, with 43% of its kinetic energy on Te (29% on Te2 and 14% on Te1), 28% on Cs and 28% on La; and the lowest mode of the waves that double the cell, at the zone-boundary point q = (1, 0, 0) ≡ (0, 1, 0), is 9 cm⁻¹, moving the atoms mostly along c, with 47% of its kinetic energy on Te (38% on Te2), 30% on Cs and 18% on La. Under 40 cm⁻¹ the fit can be off by tens of cm⁻¹, and can hide a weak instability. A mode can be low because its atoms are heavy, so these shares needn't show which atom is held most loosely.", "At 600 K its phonons are strongly damped. Heat then also shifts their frequencies, which is left out, and can change the value by a third or more.", "In its harmonic spectrum, by frozen waves, a mode at Γ or on the zone's boundary is too soft, beside the calculation's noise, to be sure of its frequency or that it's real."]}, "run_times": {"this_property": ["Drawing of randomly displaced supercells: 1 s on 4 vCPUs (Intel Xeon).", "r²SCAN+rVV10 single point, 77 runs: from 22 s (36 atoms, 2×2×2 k-mesh) to 6.3 min (60 atoms, 8 k-points) on 4 vCPUs, summing to 80 min.", "r²SCAN+rVV10 single point, 39 runs: from 11 s (36 atoms, 2×2×2 k-mesh) to 49 s (60 atoms, 2×2×2 k-mesh) on 16 vCPUs, summing to 13 min.", "r²SCAN+rVV10 single point, 6 runs: from 3 s (60 atoms, 2×2×2 k-mesh) to 4 s (60 atoms, 8 k-points) on one H100 GPU, summing to 22 s.", "r²SCAN DFPT permittivity and Born charges with their ground state (12 atoms, 48 k-points, 216-point k-mesh for the density and further k-points of its own for the field's response): 9.3 min on 4 vCPUs (Intel Xeon Platinum 8375C).", "phono3py and FourPhonon, phonon Boltzmann transport with three-phonon scattering and randomly sampled four-phonon processes, after a fit of force constants to given forces (12 atoms, 750 three-phonon q-points): 4.2 min on 16 vCPUs (AMD EPYC).", "Together these used 11 vCPU-hours and 22 s of an H100."]}}